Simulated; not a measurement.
{"formula": "MnIr3Ga2", "space_group": "Cmmm", "property": "Bader charges", "method": {"name": "r²SCAN, with Bader's analysis of the density", "program": "our DFT code", "known_error": "In our tests on over 100 crystals, our DFT code's and VASP's mean charges of an element differed by 0.01 e in the median, and by about 0.3 e at most, in perchlorates, where our DFT code's match a calculation with all the electrons."}, "notes": ["Sites are numbered by element in the order of the structure's list, and are given only where an element's atoms differ by 0.05 e or more.", "A Bader charge is not an oxidation state: in a salt it's usually smaller, and in an alloy it also counts how the atoms share the space.", "Our own script averages the atoms' charges, and gives any maximum of the density on a bond between two like atoms of a non-metal or metalloid to those atoms.", "Electrons between the atoms, as in an electride, count as an atom's unless the density has a maximum there.", "The values leave out spin–orbit coupling.", "The remaining notes are on the crystal's structure and ground state.", "r²SCAN can give a metal moments that are too large, or that the real one lacks, and can choose the wrong order."], "values": {"mean_charges_e": {"Mn": 0.99, "Ir": -0.91, "Ga": 0.87}, "charges_of_unlike_sites_e": {"Ir1": -0.87, "Ir2": -0.92, "Ga1": 0.84, "Ga2": 0.9, "Ga3": 0.87}, "mean_basin_volumes_Å3": {"Mn": 9.4, "Ir": 18.2, "Ga": 9.7}}, "structure": {"cell": {"a": 4.281, "b": 12.855, "c": 6.055}, "sites": [["Mn", "4i", 0, 0.1685, 0], ["Ir", "4k", 0, 0, 0.2533], ["Ir", "8n", 0, 0.3357, 0.2556], ["Ga", "2b", 0.5, 0, 0], ["Ga", "2c", 0.5, 0, 0.5], ["Ga", "4j", 0, 0.1676, 0.5]], "relaxed_in": "r²SCAN", "starting_structure": "a calculated one from the Alexandria database"}, "ground_state": {"method": "r²SCAN", "program": "our DFT code", "energy_above_hull_meV_per_atom": 6, "magnetic_order": "antiferromagnetic"}, "run_times": {"this_property": ["Our DFT code, r²SCAN single point with Bader charges (24 atoms, 288 k-points, spin-polarised): 73 s on 16 vCPUs (AMD EPYC)."]}}